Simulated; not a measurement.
{"formula": "CaV1.5Sc0.5O4", "space_group": "P2_1/c", "property": "random alloy", "of": {"alloy": "Ca(V1-xScx)2O4", "x": 0.25}, "method": {"name": "r²SCAN+U (U = 1 eV on V) on a special quasirandom cell of 56 atoms, at 0 K and without the entropy of mixing; the gap is HSE06's without spin–orbit coupling, from that cell's highest filled level to its lowest empty one", "program": "The DFT code, and icet 4.0 for the arrangement", "known_error": "In our tests on seven magnetic oxides of Ti or V, HSE06's gap was 0.9 to 2.2 eV wider than the measured one."}, "notes": ["The gap is that of one small arrangement, whose outermost levels may lie on a few atoms, so it can differ in a larger cell.", "r²SCAN+U can choose the wrong magnetic order for an end member, or give one to a crystal that really has none.", "The cell holds only 4 Sc atoms, so it is a rough stand-in for a random alloy.", "The distances are means over each shared site's 6 nearest atoms.", "Sc is spread evenly over 2 kinds of site, though real atoms may prefer one.", "The formation energy is relative to fcc Ca, hcp Sc (ferromagnetic in r²SCAN, unlike the real metal; the moments lower that metal by about 40 meV per Sc atom), V's fitted energy and O₂'s fitted energy."], "structure": {"cell": {"a": 3.05, "b": 10.788, "c": 9.258, "beta": 90.38}, "sites": [["Ca", "4e", 0.2487, 0.1537, 0.2448], [{"V": 0.75, "Sc": 0.25}, "4e", 0.2539, 0.1119, 0.5682], [{"V": 0.75, "Sc": 0.25}, "4e", 0.2513, 0.6051, 0.5803], ["O", "4e", 0.2477, 0.2184, 0.9785], ["O", "4e", 0.2464, 0.5733, 0.0811], ["O", "4e", 0.2508, 0.5249, 0.3816], ["O", "4e", 0.2546, 0.6657, 0.7901]], "relaxed_in": "r²SCAN+U", "starting_structure": "one between the relaxed CaV2O4 and CaSc2O4, both begun in the structure of CaV2O4, which is a measured one from the Crystallography Open Database"}, "values": {"band_gap_eV": 2.82, "mixing_energy_meV_per_atom": 8.8, "interaction_parameter_eV_per_shared_site": 0.165, "formation_energy_eV_per_atom": -3.043, "net_spin_moment_μB_per_atom": null, "mean_sizes_of_spin_moments_in_atomic_spheres_μB": {"V": 1.5}, "density_g_per_cm3": 4.43, "volume_Å3_per_atom": 10.88, "volume_above_vegards_law_percent": 0.1, "mean_nearest_neighbour_distances_Å": {"V–O": 2.05, "Sc–O": 2.1}}, "ground_state": {"method": "r²SCAN+U", "program": "dft", "energy_above_hull_meV_per_atom": 9}, "notes_on_the_results": {"notes": ["The cell's spins were started in the antiferromagnetic order that was found for CaV2O4, with its ions' orbitals filled as in the end members. No other start was tried, so a lower state may exist, and a real alloy's spins may be disordered. The mixing energy is taken from each end member's own lowest state, which for CaSc2O4 has no moments.", "The cell's net moment of 0.07 μB per atom doesn't count as a value, since it depends on how this one arrangement shares the atoms between the two directions of spin.", "The structure is the supercell's average, in CaV2O4's symmetry, and the atoms lie up to 0.10 Å from its sites. A learned potential took the relaxation's first steps, and DFT finished it."]}, "run_times": {"this_property": ["The learned potential PET-OMat, first guess at the structure, which DFT may not use (28 atoms): 9 s on 4 vCPUs (Intel Xeon).", "r²SCAN+U single point, 123 runs (spin-polarised): from 12 s (28 atoms, 32 k-points) to 2.2 min (28 atoms, 56 k-points, light settings) on 16 vCPUs (AMD EPYC), summing to 84 min.", "r²SCAN+U single point, 7 runs (28 atoms): from 11 s (56 k-points, light settings) to 5.2 min (128 k-points, spin-polarised) on 4 vCPUs, summing to 11 min.", "r²SCAN+U single point, 4 runs (spin-polarised): from 4 s (28 atoms, 40 k-points) to 5 s (56 atoms, 72 k-points) on one H100 GPU, summing to 19 s.", "r²SCAN+U search for the lowest filling of the orbitals, 4 runs (spin-polarised, light settings): from 99 s (56 atoms, 4 k-points) to 5.2 min (28 atoms, 10 k-points) on 4 vCPUs, summing to 14 min.", "r²SCAN+U relaxation, 15 runs (spin-polarised): from 25 s (28 atoms, 144 k-points, 2 steps) to 2.9 min (56 atoms, 45 k-points, 9 steps) on 16 vCPUs, summing to 23 min.", "r²SCAN+U relaxation, 2 runs (spin-polarised): 2.5 min (56 atoms, 16 k-points, 10 steps) and 3.4 min (28 atoms, 40 k-points, 9 steps) on 4 vCPUs.", "r²SCAN+U single point, 2 runs (28 atoms, 56 k-points, spin-polarised, light settings): 64 to 85 s each on 16 vCPUs (AMD EPYC).", "r²SCAN+U single point with band energies, 3 runs (56 atoms, 72 k-points, spin-polarised): from 70 s (bands at 19 k-points) to 2.2 min (bands at 69 k-points) on 16 vCPUs (AMD EPYC), summing to 5.0 min.", "The learned potential PET-MAD, first guess at the structure, which DFT may not use (56 atoms): 15 s on 4 vCPUs (AMD EPYC).", "r²SCAN single point, 4 runs: from 6 s (28 atoms, 120 k-points) to 30 s (56 atoms, 60 k-points) on 16 vCPUs, summing to 90 s.", "r²SCAN relaxation, 2 runs (56 atoms): 18 s (16 k-points, 7 steps) and 20 s (8 k-points, 5 steps) on 16 vCPUs.", "r²SCAN single point with band energies, 2 runs (28 atoms, 120 k-points): 6 s (bands at 4 k-points) and 20 s (bands at 74 k-points) on 16 vCPUs.", "The learned potential PET-OMat, relaxations of the shaken end members, with the choice of their supercell (56 atoms): 65 s on 4 vCPUs (AMD EPYC).", "icet and the learned potential PET-OMat, search for a special quasirandom structure, and its relaxation to start DFT from (56 atoms): 73 s on 4 vCPUs (AMD EPYC).", "r²SCAN+U relaxation, unconverged (56 atoms, 18 k-points, spin-polarised, 6 steps): 1.9 min on 16 vCPUs (AMD EPYC).", "r²SCAN+U relaxation (56 atoms, 18 k-points, spin-polarised, 5 steps): 72 s on 16 vCPUs (AMD EPYC).", "r²SCAN+U single point (56 atoms, 64 k-points, spin-polarised): 5.7 min on 16 vCPUs (Intel Xeon).", "r²SCAN+U single point with band energies, 3 runs (56 atoms, 64 k-points, spin-polarised): from 4.0 min (bands at 94 k-points) to 12 min (bands at 81 k-points) on 16 vCPUs, summing to 24 min.", "HSE06 single point with band energies (56 atoms, 12 k-points, bands at 3 k-points, spin-polarised): 5.2 min on 32 vCPUs (Intel Xeon).", "Together these used 45 vCPU-hours and 19 s of an H100.", "Its runs, timed or not, include those on its pure end members."]}}